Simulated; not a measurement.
{"material": "amorphous Zn₃₁Sn₂₈In₂₄Si₁₇ oxide", "family": "amorphous oxide semiconductors", "design": {"base": "In", "second": "Sn", "second_percent": 28, "third": "Zn", "third_percent": 31, "fourth": "Si", "fourth_percent": 17}, "nominal_atomic_percent": {"In": 9.34, "O": 61.09, "Si": 6.61, "Sn": 10.89, "Zn": 12.06}, "method": "One cell of this glass, which learned potentials quenched from the melt and DFT then relaxed. One cell's values scatter about the glass's. Springs kept the hot anions from pairing. So fast a quench leaves more disorder than a real glass has, and the composition may really crystallise or unmix. VASP then calculated the cells in r²SCAN+rVV10 at one k-point, without spin. A cell counts as relaxed if no force is over 0.15 eV/Å. A learned potential proposes how the ions follow a strain or a field, and directions in which it slides are pinned. That can leave one cell's modulus a fifth too high. The moduli are Voigt's averages, an upper bound. Neighbours are counted within 1.32 times the cation's usual distance to its three nearest anions, and their means are over the cations. The mean bond length averages each kind of bond's median. The formation energy is from the elements' crystals and molecules, whose runs had their own cutoff and k-meshes, with no correction. The electrons' responses are plain r²SCAN's. The spectrum is of independent electrons on a finer mesh, with the empty bands raised by HSE06's shift. Tauc's line is fitted where α is 30,000 to 200,000 per cm, and no gap is given where it ends well below the cells' lowest transitions. The index is at 633 nm, from ε∞ in a finite field, with that spectrum's dispersion.", "check_against_measurements": {"summary": "Against measurements on dense films and bulk glasses of oxides and oxynitrides, this method's mean error, and its root-mean-square error in a change, were: density 1% low and 5% (45 cases); Young's modulus 18% low and 21% (29 cases); index 1% high and 3% (34 cases); dielectric constant κ 3% low and 37% (76 cases); Tauc gap 13% low and 23% (31 cases, and 1 with no value). Over amorphous materials of all sorts, they were 1% high and 2% for 50 bond lengths, and 1% high and 13% for 53 coordination numbers. No formation energy or thermal conductivity was compared.", "properties": {"density": {"bar": "met", "least_change_taken_as_resolved": "12%"}, "Young's modulus": {"bar": "missed, with an error in a change of 21% (23% among films), against a bar of 11% and 64% for predicting no change", "least_change_taken_as_resolved": "26%"}, "refractive index": {"bar": "missed, with an error in a change of 4.1% among films, against a bar of 3.5% and 19% for predicting no change", "least_change_taken_as_resolved": "7%"}, "dielectric constant κ": {"bar": "missed, with an error in a change of 37% (45% among films), against a bar of 15% and 90% for predicting no change", "least_change_taken_as_resolved": "57%"}, "mean bond length": {"bar": "missed, with an error in a change of 2.7% among films, against a bar of 2% and 22% for predicting no change", "least_change_taken_as_resolved": "4%"}, "mean coordination number": {"bar": "missed, with an error in a change of 13% (15% among films), against a bar of 10% and 69% for predicting no change", "least_change_taken_as_resolved": "17%"}}}, "atoms_in_the_cell": {"In": 10, "O": 61, "Si": 7, "Sn": 10, "Zn": 12}, "density_g_per_cm3": 5.616, "youngs_modulus_gpa": 104.548, "mean_coordination": 4.949, "mean_bond_length_angstrom": 1.995, "formation_energy_ev_per_atom": -1.969, "bulk_modulus_gpa": 100.495, "shear_modulus_gpa": 39.404, "failures": [], "structure_from_the_learned_potential": {"cubic_cell_side_angstrom": 10.856, "positions_angstrom": {"In": [[7.107, 10.574, 9.821], [5.644, 6.628, 0.746], [10.476, 10.12, 10.329], [10.228, 1.788, 1.397], [6.451, 4.773, 8.922], [2.496, 7.718, 0.982], [7.22, 3.363, 5.845], [8.251, 9.07, 1.921], [3.367, 4.433, 0.433], [8.596, 2.377, 8.874]], "O": [[9.744, 8.036, 2.888], [7.266, 3.337, 10.22], [4.776, 5.394, 10.097], [9.43, 10.715, 4.148], [0.028, 4.644, 6.073], [1.546, 9.727, 5.821], [5.436, 3.273, 4.733], [9.919, 3.725, 0.291], [5.409, 8.87, 6.521], [1.724, 9.023, 2.597], [1.588, 9.333, 10.788], [4.291, 2.643, 0.508], [5.555, 3.39, 7.338], [0.966, 0.878, 2.757], [8.219, 7.057, 7.719], [4.427, 9.383, 3.823], [10.411, 6.649, 0.669], [5.29, 1.567, 2.849], [1.541, 4.414, 1.487], [0.855, 1.116, 10.849], [3.626, 8.185, 8.428], [4.278, 10.572, 8.273], [9.837, 10.495, 1.487], [7.109, 0.193, 5.462], [4.362, 1.029, 5.578], [3.815, 0.129, 1.24], [2.759, 7.222, 4.968], [6.758, 7.576, 2.238], [6.255, 0.757, 0.616], [10.589, 2.489, 8.168], [0.401, 5.992, 3.197], [5.52, 6.067, 7.62], [8.96, 0.705, 10.003], [8.074, 5.211, 5.246], [7.354, 7.87, 4.867], [10.156, 5.726, 8.951], [1.136, 10.706, 8.33], [2.921, 1.898, 7.776], [6.764, 1.161, 8.294], [8.409, 8.888, 10.683], [2.881, 5.255, 7.136], [8.838, 1.999, 5.757], [8.215, 4.096, 7.638], [9.386, 10.417, 6.788], [6.388, 4.891, 2.044], [1.101, 1.657, 5.402], [10.355, 8.588, 8.894], [4.474, 8.356, 0.535], [5.39, 5.975, 4.737], [1.843, 3.693, 9.816], [6.223, 8.907, 9.027], [0.006, 7.229, 6.418], [3.713, 6.103, 1.833], [2.123, 6.249, 10.316], [6.779, 10.169, 2.825], [0.443, 3.219, 3.428], [3.018, 2.247, 3.687], [2.34, 4.762, 4.221], [8.421, 2.538, 2.151], [7.58, 6.011, 10.508], [8.813, 5.575, 2.467]], "Si": [[8.743, 0.341, 5.502], [4.844, 1.35, 1.206], [4.533, 2.032, 4.255], [1.23, 4.606, 3.053], [1.427, 1.959, 3.865], [10.067, 6.596, 2.277], [4.952, 9.07, 8.061]], "Sn": [[0.482, 5.05, 10.46], [4.928, 1.503, 7.555], [0.068, 9.215, 7.064], [8.935, 7.258, 9.62], [7.081, 6.137, 3.657], [9.402, 5.677, 6.91], [8.004, 4.234, 1.014], [6.164, 9.478, 4.718], [1.382, 1.901, 9.074], [1.577, 5.953, 5.842]], "Zn": [[1.964, 10.701, 1.36], [10.833, 9.817, 3.172], [10.611, 2.733, 6.248], [7.271, 1.117, 2.457], [4.614, 4.918, 6.261], [6.596, 7.2, 6.562], [2.61, 8.984, 4.345], [3.565, 6.25, 8.699], [2.292, 0.519, 6.472], [2.552, 9.591, 9.179], [3.807, 6.164, 3.72], [4.944, 9.495, 1.964]]}}, "structure_relaxed_by_dft": {"cubic_cell_side_angstrom": 10.827, "positions_angstrom": {"In": [[7.094, 10.528, 9.782], [5.623, 6.616, 0.739], [10.45, 10.097, 10.307], [10.198, 1.788, 1.4], [6.425, 4.759, 8.902], [2.476, 7.694, 0.98], [7.2, 3.364, 5.831], [8.226, 9.06, 1.916], [3.359, 4.412, 0.431], [8.574, 2.379, 8.86]], "O": [[9.709, 8.019, 2.893], [7.23, 3.316, 10.202], [4.763, 5.374, 10.073], [9.379, 10.699, 4.127], [0.031, 4.632, 6.046], [1.506, 9.714, 5.762], [5.418, 3.254, 4.728], [9.885, 3.717, 0.286], [5.386, 8.864, 6.5], [1.71, 8.97, 2.589], [1.574, 9.309, 10.764], [4.298, 2.63, 0.455], [5.537, 3.388, 7.332], [0.951, 0.859, 2.763], [8.205, 7.06, 7.691], [4.404, 9.354, 3.796], [10.385, 6.637, 0.663], [5.274, 1.571, 2.821], [1.536, 4.383, 1.486], [0.857, 1.127, 10.826], [3.591, 8.162, 8.387], [4.288, 10.544, 8.301], [9.803, 10.474, 1.489], [7.062, 0.225, 5.446], [4.342, 1.007, 5.56], [3.799, 0.128, 1.205], [2.782, 7.195, 4.986], [6.74, 7.563, 2.226], [6.254, 0.735, 0.607], [10.559, 2.489, 8.157], [0.416, 5.985, 3.182], [5.505, 6.066, 7.606], [8.94, 0.7, 9.971], [8.076, 5.202, 5.226], [7.343, 7.869, 4.848], [10.133, 5.708, 8.915], [1.141, 10.679, 8.287], [2.935, 1.892, 7.768], [6.765, 1.15, 8.259], [8.379, 8.86, 10.653], [2.859, 5.212, 7.143], [8.812, 2.001, 5.749], [8.193, 4.099, 7.622], [9.335, 10.372, 6.768], [6.359, 4.878, 2.048], [1.102, 1.65, 5.403], [10.331, 8.567, 8.869], [4.446, 8.334, 0.499], [5.393, 5.946, 4.728], [1.848, 3.687, 9.78], [6.217, 8.844, 9.002], [0.016, 7.22, 6.394], [3.695, 6.086, 1.826], [2.108, 6.24, 10.287], [6.747, 10.145, 2.821], [0.424, 3.206, 3.423], [3.003, 2.23, 3.666], [2.34, 4.737, 4.222], [8.402, 2.541, 2.162], [7.565, 5.991, 10.484], [8.794, 5.557, 2.462]], "Si": [[8.701, 0.348, 5.491], [4.841, 1.342, 1.179], [4.518, 2.017, 4.234], [1.23, 4.588, 3.053], [1.412, 1.947, 3.863], [10.042, 6.585, 2.272], [4.935, 9.029, 8.047]], "Sn": [[0.478, 5.032, 10.422], [4.929, 1.495, 7.53], [0.069, 9.199, 7.045], [8.913, 7.239, 9.591], [7.075, 6.131, 3.647], [9.378, 5.669, 6.883], [7.972, 4.219, 1.013], [6.135, 9.465, 4.703], [1.386, 1.898, 9.045], [1.58, 5.932, 5.839]], "Zn": [[1.956, 10.672, 1.371], [10.802, 9.787, 3.182], [10.579, 2.727, 6.235], [7.266, 1.113, 2.468], [4.596, 4.911, 6.255], [6.58, 7.191, 6.543], [2.601, 8.949, 4.336], [3.546, 6.233, 8.684], [2.306, 0.506, 6.454], [2.575, 9.595, 9.184], [3.81, 6.145, 3.707], [4.937, 9.464, 1.933]]}}, "run_times": ["melt and quench on the learned potential PET-MAD-S 1.6 (with VASP's single points, to correct its pressure), 6 runs (98 to 103 atoms): 2,009 to 6,275 s each on 16 vCPUs (AMD EPYC, Intel Xeon).", "r²SCAN+rVV10 relaxation in VASP, 6 runs (98 to 103 atoms): 478 to 2,960 s each on 16 vCPUs (AMD EPYC, Intel Xeon).", "r²SCAN response to a field in VASP, 4 runs (98 to 103 atoms): 1,301 to 3,467 s each on 16 vCPUs (AMD EPYC, Intel Xeon).", "r²SCAN+rVV10 force constants in VASP, 4 runs (98 to 103 atoms): 1,282 to 2,108 s each on 16 vCPUs (AMD EPYC, Intel Xeon).", "r²SCAN+rVV10 elastic constants in VASP, 6 runs (98 to 103 atoms): 2,417 to 7,783 s each on 16 vCPUs (AMD EPYC, Intel Xeon).", "HSE06 levels in VASP, 4 runs (98 to 103 atoms): 201 to 322 s each on 16 vCPUs (AMD EPYC, Intel Xeon).", "r²SCAN optical spectrum in VASP, 4 runs (98 to 103 atoms): 1,338 to 1,606 s each on 16 vCPUs (AMD EPYC, Intel Xeon)."]}